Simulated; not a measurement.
{"formula": "BiOCl", "space_group": "P4/nmm", "property": "the electronic and static permittivities, Born charges and optical vibrations at Γ", "method": {"name": "the dielectric response, starting from the crystal as relaxed in PBE0", "program": "our DFT code", "run_in": "PBE0", "as_run": ["Our DFT code calculated the response to a field and the vibrations at Γ by perturbation theory in PBE0, for the relaxed crystal."], "by_quantity": ["birefringence: PBE0, of the electrons alone, at long wavelengths; in size", "refractive index: PBE0, of the electrons alone, at long wavelengths"], "in_general": "Perturbation theory gives the electronic permittivity and, except in most magnets, the Born charges. Where it can't take the ground state's functional, another stands in. Harmonic vibrations give the ions' part. Against measurements, r²SCAN's electronic permittivity was typically 5% off (HSE06's 2%), at worst 31% high or 66% low, and the top frequency 3%. Across 120 crystals, r²SCAN's static permittivity was typically 4% off below 20, and 21% above. Our DFT code gives the electrons' response and force constants. A repeat uses VASP. Our own scripts take slopes where runs give only forces or Berry phases, impose symmetry and sum rules, find the modes, and apply Gonze and Lee's formulas."}, "notes": ["Our DFT code calculated the response to a field and the vibrations at Γ by perturbation theory in PBE0, for the relaxed crystal."], "values": {"electronic_permittivity": 4.89, "static_permittivity": 55.7, "refractive_index": 2.212, "birefringence": 0.373, "lowest_optical_vibration_at_Γ_in_cm⁻¹": 63, "highest_vibration_at_Γ_without_the_longitudinal_shift_in_cm⁻¹": 508, "highest_vibration_at_Γ_with_the_longitudinal_shift_in_cm⁻¹": 556}, "structure": {"origin_choice": 2, "cell": {"a": 3.87, "c": 7.909}, "sites": [["Bi", "2c", 0.25, 0.25, 0.1584], ["O", "2a", 0.75, 0.25, 0], ["Cl", "2c", 0.25, 0.25, 0.6681]], "relaxed_in": "PBE0", "starting_structure": "a measured one from the Crystallography Open Database"}, "notes_on_the_results": {"notes": ["Electronic permittivity ε∞, with the ions held: 5.43 in the plane of a and b and 3.83 along c, with a mean of 4.89. Well below the gap and above the vibrations, the mean gives a refractive index of 2.212, and the birefringence is 0.373, with the lower index for a field along c.", "Born charges in e, as means over directions: Bi +4.63 (principal values +2.98, +5.45 and +5.45), O −2.87 (principal values −3.37, −3.37 and −1.86), Cl −1.76 (principal values −2.08, −2.08 and −1.12).", "Static permittivity, with the ions free and the cell held: 79.9 in the plane of a and b and 7.49 along c, with a mean of 55.7. Of the 50.8 that the ions add to the mean, 45.7 comes from the vibration at 71 cm⁻¹ (kinetic energy 78% Cl and 18% Bi). The polar vibrations' mean frequency, weighted by what each adds and taken over inverse squares, is 74 cm⁻¹.", "Optical vibrations at Γ, without the longitudinal shift, in cm⁻¹: 63 (×2), 71* (×2), 120 (×2), 140*, 141, 195, 283* (×2), 402, 454 (×2), 508*. Those marked * are infrared-active. The lowest one's kinetic energy is 98% Bi, and the highest one's 94% O. With the field that a long polar wave brings, the highest frequency in any direction is 556 cm⁻¹."]}, "run_times": {"this_calculation": ["Our DFT code, PBE0 DFPT Γ-point phonons with their ground state (6 atoms, 72 k-points): 3.9 min on 16 vCPUs (AMD EPYC).", "Our DFT code, PBE0 single point (6 atoms, 18 k-points): 6 s on 16 vCPUs (Intel Xeon).", "Our DFT code, PBE0 DFPT permittivity and Born charges with their ground state, 2 runs (6 atoms): 36 s (18 k-points) and 78 s (72 k-points) on 16 vCPUs (AMD EPYC).", "Together these used 95 vCPU-minutes."]}}